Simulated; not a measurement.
{"formula": "Cs2LiEuBr6", "space_group": "Fm-3m", "property": "band gap and magnetic moments under pressure", "method": {"name": "r²SCAN+rVV10, from cells of slightly less and more volume with the shape and atoms relaxed, at 0 K", "program": "dft", "known_error": "In our tests of r²SCAN on nine mostly stiff crystals without moments, the gap's dE/d ln V was on average 1.0 eV from the measured one and its dE/dP 7 meV per GPa, though a soft crystal's error per GPa can be many times that, and those tests say nothing of a magnet's slopes."}, "notes": ["The remaining notes are on the crystal's structure and ground state.", "r²SCAN puts Eu's filled 4f levels too high, which narrows the gap of a compound of divalent Eu or closes it, and its volume can be 5% too small. It also binds trivalent Eu too weakly, by about 0.6 eV for each Eu atom beyond its usual error, in our test against measurement.", "Beside the open 4f shell of trivalent Ce, Eu or Yb, the gap in r²SCAN+rVV10 usually opens at the 4f levels, and was 4 to 8 times too narrow in our tests on five oxides.", "r²SCAN+rVV10 can choose the wrong magnetic order, or give one to a crystal that really has none."], "caution": "Some of these results are doubtful; see the notes after them.", "values": {"gap_slope_with_pressure_meV_per_GPa": 21.9, "gap_slope_with_log_volume_eV": -0.47, "least_direct_gap_slope_with_log_volume_eV": -0.47, "log_moment_slope_with_log_volume": 0.08, "hydrostatic_bulk_modulus_GPa": 21.5}, "structure": {"cell": {"a": 11.042}, "sites": [["Cs", "8c", 0.25, 0.25, 0.25], ["Li", "4a", 0, 0, 0], ["Eu", "4b", 0.5, 0.5, 0.5], ["Br", "24e", 0.2439, 0, 0]], "relaxed_in": "r²SCAN+rVV10", "starting_structure": "a guess, made by putting other elements into another crystal's structure, and relaxing or resizing it with learned potentials"}, "ground_state": {"method": "r²SCAN+rVV10", "program": "dft", "energy_above_hull_meV_per_atom": 0, "band_gap_eV": 0.17, "magnetic_order": "antiferromagnetic"}, "notes_on_the_results": {"notes": ["With 1% less and more volume (steps of 0.01 in ln V), and the shape and atoms relaxed, in the same magnetic order, the pressure changes by +0.22 and −0.21 GPa, which is a bulk modulus of 21.5 GPa.", "The r²SCAN+rVV10 gap changes by +5 meV when squeezed and by −5 meV when stretched, so dE/d ln V is −0.47 eV and dE/dP is 21.9 meV per GPa.", "The gap stays direct, so the least direct gap has nearly the same slope.", "The integral of the spin density's size, which is 0.67 μB per atom, changes by −0.08% when squeezed and by +0.08% when stretched, so d ln m/d ln V is 0.08.", "A slope of under 1 eV in the volume is within the method's error, so even its sign is unsure.", "The remaining notes are on the crystal's structure and ground state.", "Its Eu has a moment of about 6 μB, which marks it as trivalent, or nearly so. The real trivalent ion has no moment in its ground state, since its orbital moment, which is left out here, cancels its spin. r²SCAN+rVV10 also puts its one empty majority-spin 4f level at or just above the Fermi level, which closes any real gap or makes it far too narrow.", "In its magnetic order, a distortion strains the crystal by up to 1.3% and shifts atoms by up to 0.01 Å, which is averaged out in the structure that is given."]}, "run_times": {"this_property": ["r²SCAN+rVV10 relaxation in a fixed cell, 7 runs (40 atoms, 36 k-points, spin-polarised): from 71 s (1 step) to 2.8 min (3 steps) on 16 vCPUs (Intel Xeon), summing to 15 min.", "r²SCAN+rVV10 single point with band energies, 3 runs (40 atoms, 36 k-points, spin-polarised): from 72 s (bands at 47 k-points) to 2.6 min (bands at 53 k-points) on 16 vCPUs, summing to 6.3 min.", "Together these used 5.8 vCPU-hours."]}}